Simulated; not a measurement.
{"formula": "SnTe", "space_group": "Cmcm", "property": "electric field gradients and quadrupole couplings", "method": {"name": "r²SCAN+rVV10", "program": "dft", "known_error": "These runs use's own PAW data, which differ from the ground state's."}, "notes": ["The gradients are for atoms at rest. Vzz is the tensor's principal value of largest size.", "Spin–orbit coupling is left out, which can move the gradients at and beside Sn and Te. In our tests it moved some heavy elements' by next to nothing, and Bi's in Bi₂Se₃ by over half."], "caution": "Some of these results are doubtful; see the notes after them.", "structure": {"cell": {"a": 4.505, "b": 12.434, "c": 4.523}, "sites": [["Sn", "4c", 0, 0.1296, 0.25], ["Te", "4c", 0, 0.3634, 0.25]], "relaxed_in": "r²SCAN+rVV10", "starting_structure": "a calculated one from the Alexandria database"}, "values": {"sites": {"Sn": {"Vzz_1e21_V_per_m2": -10.2, "asymmetry": 0.05, "Vzz_axis": "along b (towards a neighbouring Te)"}, "Te": {"Vzz_1e21_V_per_m2": -1.01, "asymmetry": 0.25}}}, "ground_state": {"method": "r²SCAN+rVV10", "program": "dft", "energy_above_hull_meV_per_atom": 26, "magnetic_order": "none"}, "notes_on_the_results": {"notes": ["By Löwdin's projections in the DFT code, Sn's p orbital along the axis of Vzz holds 0.70 electrons, and the two across it 0.64 each on average. These counts move charge from anions to cations, so they compare only between sites with like neighbours, and to about 0.03 electron. In our tests an imbalance of under 0.2 electron followed the gradient poorly.", "At Te, a coarser mesh of k-points may change the gradient by up to a quarter, or by 0.04 × 10²¹ V/m² where it is small.", "The remaining notes are on the crystal's structure and ground state.", "The crystal lies 26 meV per atom above another structure of this formula, a measured one (COD 4031692) in space group Fm-3m.", "The ground state's bands, in r²SCAN+rVV10, touch or overlap only slightly, and that functional can close a real gap."]}, "run_times": {"this_property": ["r²SCAN+rVV10 single point with electric field gradients (4 atoms, 7,776 k-points): 2.3 min on 4 vCPUs (Intel Xeon).", "r²SCAN+rVV10 single point with electric field gradients on a coarser k-mesh as a check (4 atoms, 3,234 k-points): 93 s on 4 vCPUs (Intel Xeon).", "r²SCAN+rVV10 single point (4 atoms, 288 k-points): 11 s on 4 vCPUs (AMD EPYC).", "Together these used 16 vCPU-minutes."]}}